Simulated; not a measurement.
{"formula": "SbF5", "space_group": "C2/c", "property": "spin–orbit splittings at the band edges", "method": {"name": "r²SCAN with spin–orbit coupling", "program": "dft", "known_error": "In our tests on 11 semiconductors with no atom heavier than tellurium, r²SCAN's split-off energies were typically 5% under the measured ones (in Carrier and Wei, arXiv:cond-mat/0403409), while its gaps are usually too narrow, and its spin splittings have had only one test against measurement (Sakano et al., arXiv:1205.3005)."}, "notes": ["The bands, and so the gap, were made self-consistent with spin–orbit coupling, with no atom moved.", "The crystal has an inversion, which with time reversal keeps every level twofold, so no band's spins are split.", "Coordinates of k are in the reciprocal axes of the conventional cell.", "The remaining notes are on the crystal's structure and ground state.", "The gap of a halide in r²SCAN+rVV10 is typically 25 to 35% too narrow, by our tests."], "values": {"r²SCAN_gap_without_the_coupling_eV": 4.84, "r²SCAN_gap_with_the_coupling_eV": 4.85, "valence_top_at": "near k = (0.54, 0.12, −0.33)", "conduction_bottom_at": "Γ", "valence_spin_splitting_meV": 0, "valence_spin_splitting_coefficient_α_eV_Å": 0, "conduction_spin_splitting_meV": 0, "conduction_spin_splitting_coefficient_α_eV_Å": 0}, "structure": {"cell": {"a": 5.103, "b": 9.322, "c": 7.251, "beta": 106.2}, "sites": [["Sb", "4c", 0.25, 0.25, 0], ["F", "4e", 0, 0.6739, 0.25], ["F", "8f", 0.039, 0.1511, 0.4509], ["F", "8f", 0.1766, 0.4072, 0.1342]], "relaxed_in": "r²SCAN+rVV10", "starting_structure": "a calculated one from the Alexandria database"}, "ground_state": {"method": "r²SCAN+rVV10", "program": "dft", "energy_above_hull_meV_per_atom": 10, "magnetic_order": "none"}, "notes_on_the_results": {"notes": ["Without the coupling, neither edge is a threefold level that lies clear of the other bands, so no split-off energy is given.", "The remaining notes are on the crystal's structure and ground state.", "The crystal's relaxation began in space group P2_1/c with 24 atoms in the primitive cell, and ended within 0.03 Å of the higher symmetry of space group C2/c.", "The crystal lies 10 meV per atom above another structure of this formula, one built by analogy with a form of BiF₅, in space group I4/m."]}, "run_times": {"this_property": ["r²SCAN single point, 2 runs (12 atoms): 9 s (75 k-points) and 16 s (245 k-points) on 4 vCPUs (AMD EPYC).", "r²SCAN single point with band energies (12 atoms, 75 k-points, bands at 127 k-points): 7 s on 16 vCPUs (AMD EPYC).", "r²SCAN single point with band energies (12 atoms, 75 k-points, bands at 43 k-points): 12 s on 4 vCPUs (AMD EPYC).", "r²SCAN+SOC single point with band energies (12 atoms, 75 k-points, with a search for the band edges over many further k-points): 9 s on 16 vCPUs (AMD EPYC).", "Together these used 6.7 vCPU-minutes."]}}